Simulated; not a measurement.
{"formula": "Ga2Se5", "space_group": "I4/m", "property": "relaxed structure and formation energy", "method": {"name": "r²SCAN+rVV10", "program": "dft", "known_error": "On compounds with a large volume per atom in our tests, it missed measured formation enthalpies by 0.06 eV per atom and volumes by 1.7% on average. Its competing phases and elements may have used any of our builds. Put on one zero, their energies agreed within 0.13 meV per atom in nine of ten, but about one magnetic run in fifty ended in another state."}, "notes": ["A learned potential took the relaxation's first steps, and DFT finished it. No distortion of lower symmetry was looked for, except any that an order of spins or orbitals brings, so the crystal may be unstable against one.", "The hull is built from a list of measured and predicted phases of these elements, in the same method. Most of those were relaxed by a learned potential and then loosely by DFT, which in a few left the potential's cell as it was.", "A label such as Se1 counts that element's sites, in the structure's order.", "The formation energy is relative to α-Ga and trigonal Se.", "The gap in r²SCAN+rVV10 is typically 20 to 30% too narrow, by our tests."], "structure": {"cell": {"a": 7.283, "c": 6.425}, "sites": [["Ga", "4d", 0, 0.5, 0.25], ["Se", "2a", 0, 0, 0], ["Se", "8h", 0.1752, 0.3214, 0]], "relaxed_in": "r²SCAN+rVV10", "before_relaxation": {"source": "a calculated one from the Alexandria database", "space_group": "I4/m", "cell": {"a": 7.535, "c": 6.518}, "sites": [["Ga", "4d", 0, 0.5, 0.25], ["Se", "2a", 0, 0, 0], ["Se", "8h", 0.1631, 0.3164, 0]]}}, "values": {"formation_energy_eV_per_atom": -0.457, "energy_above_hull_meV_per_atom": 39, "cohesive_energy_eV_per_atom": 3.25, "band_gap_eV": 1.87, "gap_is_direct": false, "least_direct_gap_eV": 1.95, "density_g_per_cm3": 5.21, "volume_Å3_per_atom": 24.35, "magnetic_order": "none", "dimensions_of_bonding": 3, "is_polar": false, "nearest_neighbours_Å": {"Ga–Se": 2.43, "Se–Se": 2.67}, "neighbours": {"Ga": "4 Se at 2.43 Å [GaSe₄ tetrahedron, angles 97 to 116°]", "Se1": "4 Se at 2.67 Å", "Se2": "2 Ga at 2.43 Å and 1 Se at 2.67 Å"}, "shortest_distances_of_other_pairs_Å": {"Ga–Ga": 3.21}, "lowest_mixture_of_other_formulas": [{"formula": "Ga2Se3", "space_group": "Cc", "share_of_atoms": 0.714, "formation_energy_eV_per_atom": -0.694, "structure_is_from": "the Materials Project"}, {"formula": "Se", "share_of_atoms": 0.286}], "energy_above_that_mixture_meV_per_atom": 39}, "notes_on_the_results": {"notes": ["Through its 4 Se, Ga shares edges with 2 Ga.", "Another structure of this formula, one from OQMD in space group C2/m, lies 6 meV per atom below the crystal. That structure has a formation energy of −0.463 eV per atom and 24.9 Å³ per atom, and is listed with 7 atoms in its primitive cell. On its own mesh of k-points, that structure's gap is 1.6 eV in r²SCAN+rVV10.", "The relaxed crystal is itself among the listed phases, one built by analogy with a form of Ga₂Te₅.", "No moments survive from a start with parallel spins.", "The band gap is indirect, from the zone-boundary point k = (0.5, 0.5, 0) to a point near k = (0.27, 0.15, 0). The least direct gap lies at a point near k = (0.29, 0.15, 0.01). Here k is in the reciprocal axes of the conventional cell."]}, "run_times": {"relaxation_and_ground_state": ["The learned potential PET-MAD, first guess at the structure, which DFT may not use (7 atoms): 12 s on 4 vCPUs (AMD EPYC).", "r²SCAN+rVV10 single point, 2 runs (7 atoms): 8 s (45 k-points, spin-polarised) and 14 s (6×6×6 k-mesh) on 4 vCPUs (AMD EPYC).", "r²SCAN+rVV10 relaxation (7 atoms, 45 k-points, 6 steps): 12 s on 4 vCPUs (AMD EPYC).", "r²SCAN+rVV10 single point with band energies, 3 runs (7 atoms, 4×4×4 k-mesh): from 9 s (bands at 43 k-points) to 11 s (bands at 44 k-points) on 4 vCPUs (AMD EPYC), summing to 31 s.", "Together these used 5.1 vCPU-minutes."]}}